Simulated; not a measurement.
{"material": "amorphous In₅₄Sn₄₀Si₆ oxide", "nominal_atomic_percent": {"In": 19.78, "O": 63.37, "Si": 2.2, "Sn": 14.65}, "how_its_cells_were_made": "The learned potential PET-MAD-S 1.6 cooled 6 melts of about 101 atoms (starting temperature 3300 to 4000 K) at 73 to 88 K/ps, with its pressure corrected to DFT's, to 45% of their starting temperature, and then to 300 K in a few ps. VASP, in r²SCAN+rVV10 without spin, then relaxed each glass's atoms and volume at 0 K. Springs kept the hot anions from pairing. So fast a quench leaves more disorder than a real glass has, and the composition may really crystallise or unmix.", "cell": "Number 1 of 6. One cell's values scatter about the glass's.", "atoms_in_the_cell": {"In": 20, "O": 64, "Si": 2, "Sn": 15}, "structure": {"method": "A learned potential's quench, last relaxed in r²SCAN+rVV10 by our DFT code.", "cubic_cell_side_angstrom": 10.954, "positions_angstrom": {"In": [[3.9, 5.67, 3.79], [9.4, 10.59, 3.47], [4.31, 2.09, 8.13], [3.3, 5.02, 7.12], [7.64, 2.57, 10.2], [10.43, 3.24, 7.12], [2.16, 0.25, 2.85], [6.52, 4.47, 7.8], [1.85, 7.13, 9.6], [6.89, 10.23, 8.35], [7.47, 10.31, 0.59], [8.55, 5.13, 5.53], [6.42, 2.91, 2.92], [10.89, 7.46, 3.68], [2.49, 10.31, 10.09], [10.72, 8.97, 0.64], [4.54, 4.46, 10.61], [9.31, 7.98, 6.85], [7.71, 1.34, 6.16], [2.15, 7.76, 6.06]], "O": [[9.61, 6.09, 7.6], [3.35, 1.25, 6.34], [8.04, 4.39, 9.28], [6.04, 7.08, 4.07], [8.3, 0.8, 8.21], [5.07, 3.11, 1.23], [1.28, 7.95, 1.79], [1.03, 0.89, 9.65], [3.93, 0.02, 8.76], [4.09, 1.03, 3.61], [4.86, 3.56, 6.66], [7.86, 6.12, 1.83], [3.54, 2.42, 10.17], [4.79, 8.5, 7.6], [0.02, 4.0, 8.94], [9.25, 9.97, 10.41], [5.89, 0.14, 1.79], [7.75, 3.12, 1.29], [9.96, 4.51, 0.45], [8.78, 0.6, 1.8], [8.27, 3.31, 6.69], [3.46, 8.26, 10.24], [2.47, 5.1, 10.52], [5.87, 0.56, 7.07], [3.27, 9.42, 3.0], [8.48, 7.01, 10.31], [0.92, 9.04, 9.87], [9.58, 8.6, 2.49], [4.95, 9.51, 5.23], [2.44, 3.29, 7.96], [5.91, 6.31, 10.9], [4.03, 6.62, 5.77], [9.6, 1.82, 10.28], [1.9, 6.51, 7.66], [10.32, 2.87, 2.77], [10.59, 4.31, 5.38], [1.82, 2.1, 4.0], [5.77, 3.2, 9.29], [10.68, 5.51, 2.82], [7.4, 8.77, 6.81], [3.17, 0.23, 0.88], [1.06, 2.94, 0.65], [2.15, 4.67, 2.54], [7.08, 8.34, 1.29], [10.29, 9.68, 7.69], [6.42, 0.81, 10.33], [3.8, 6.91, 2.16], [7.38, 9.66, 3.73], [4.71, 5.73, 8.7], [7.88, 4.2, 3.81], [0.18, 6.54, 10.66], [0.54, 10.49, 4.11], [6.9, 6.03, 6.56], [2.52, 4.36, 5.17], [0.08, 8.31, 5.63], [9.27, 0.15, 5.43], [6.68, 1.36, 4.33], [0.04, 1.26, 7.24], [0.49, 10.94, 1.47], [2.04, 7.24, 4.04], [4.85, 3.85, 3.9], [2.16, 9.75, 6.62], [8.92, 7.03, 4.65], [6.45, 8.98, 9.86]], "Si": [[7.34, 6.92, 0.47], [2.7, 7.98, 2.63]], "Sn": [[9.65, 5.51, 9.57], [8.99, 4.42, 2.19], [0.24, 10.52, 6.08], [10.13, 0.26, 9.0], [5.1, 7.61, 9.44], [0.96, 5.06, 0.99], [10.43, 1.66, 1.13], [5.61, 10.67, 3.71], [4.07, 10.39, 6.83], [3.65, 2.58, 4.9], [5.83, 7.67, 5.97], [0.89, 3.85, 3.89], [4.76, 1.29, 0.5], [1.58, 2.86, 9.68], [7.67, 7.75, 3.18]]}}, "density": {"method": "The volume that VASP's r²SCAN+rVV10 gave after the learned potential's quench.", "known_error": "It was 4% from the measured density (root mean square) in 45 oxide glasses and dense films.", "g_per_cm3": 6.51}, "thermal_conductivity": {"method": "Calculated by the harmonic theory of Allen and Feldman, in r²SCAN+rVV10 without spin, by our plane-wave PAW DFT code. That relaxed the cell's atoms again at its volume, to 0.003 eV/Å, and found its force constants by perturbation theory, at 500 eV and Γ. They were interpolated to 4×4×4 wavevectors, with the long-ranged forces of the Born charges. A mode's diffusivity sums its couplings to the others by the heat flux, and we gave that sum's delta function a Gaussian's standard deviation of 1 meV, which is four spacings of the lower half of the modes. The modes have Bose–Einstein statistics, and the structure is frozen at every temperature. Anharmonicity, the long free paths of sound waves, any electrons' heat and a film's interfaces are left out.", "known_error": "It usually reads low, and it failed its check on films. For about 55 bulk oxide glasses at room temperature, it gave a median 0.8 of the measured value, and 0.65 to 1.1 for eight in ten. About a quarter of those were measured as diffusivities, which we multiplied by our own heat capacities. For 19 oxide and nitride films the median was 0.8 too, but that range was 0.5 to 1.6, and it predicted the changes between one laboratory's films no better than assuming none. In–Zn and In–Ga–Zn oxides read 0.45 to 0.75, and no oxide of Hf or Zr could be checked. Other temperatures are nearly unchecked, and the cold values can be much lower still, as Si₃N₄'s was at 100 K.", "cautions": ["Some of these results are doubtful; see the notes after them."], "at_300_k_w_per_m_k": 0.777, "along_x_y_and_z_at_300_k_w_per_m_k": [0.791, 0.772, 0.769], "by_temperature_w_per_m_k": {"100 K": 0.437, "150 K": 0.571, "200 K": 0.665, "250 K": 0.731, "300 K": 0.777, "400 K": 0.834, "500 K": 0.865, "600 K": 0.884}, "notes_on_the_results": {"cautions": ["In this cell, some interpolated modes away from Γ are imaginary, and are left out."]}}, "dielectric_response": {"method": "Perturbation theory in r²SCAN+rVV10 by our DFT code, on a shifted 2×2×2 mesh, with the ions' part from the harmonic modes at Γ. One soft mode can dominate that part in a cell.", "known_error": "These weren't themselves checked against measurements. In 356 oxide cells both constants were a median 2% above those of a method in VASP, whose static constant erred by about 25% against measured oxides. That one was 1.6 to 1.8 times too high for five of nine films with much La or Zr, and only 0.4 to 0.6 of the four highest measured constants, those of Nb₂O₅, SrTa₂O₆, LaLuO₃ and a bismuth borate.", "electronic_dielectric_constant": 4.22, "static_dielectric_constant": 15.2, "mean_born_charges_e": {"In": 3.31, "O": -2.08, "Si": 3.27, "Sn": 4.03}}, "run_times": ["r²SCAN+rVV10 relaxation, perturbation theory with a field and Allen–Feldman sums in our DFT code (101 atoms): 742 s on 16 vCPUs (Intel Xeon)."]}